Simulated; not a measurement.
{"formula": "Na2Sr3PaS6", "space_group": "C2/m", "property": "effective masses", "method": {"name": "r²SCAN+rVV10 without spin–orbit coupling or phonons, as the bare bands' conductivity masses, averaged over each edge's carriers at 300 K", "program": "Our DFT code and BoltzTraP2 26.3.1", "known_error": "We have no test on magnets or on bands as narrow as its holes', whose masses depend strongly on the functional, and whose real carriers often hop as small polarons."}, "notes": ["A carrier's mass is the harmonic mean over directions.", "The distance to the next band is the least at one k-point, among the states within 0.1 eV of the edge.", "A density-of-states mass is that of one band with both spins which would hold as many carriers.", "The moments are held in their order, which a real crystal may have lost at 300 K. Another order, even of nearly the same energy, can halve or double a heavy mass.", "Values are capped at 50 mₑ. A heavier mass is only rough, and the interpolation's noise can make it far too light.", "In reality an actinide's 5f bands are much changed by spin–orbit coupling and by correlation, which are left out, so the figures for any edge that is made of them are only a rough guide.", "Coordinates of k are in the reciprocal axes of the conventional cell.", "The remaining notes are on the crystal's structure and ground state.", "Few compounds of Pa have been made, so a missing competing phase is likelier than usual.", "A partly filled 5f shell has several states in r²SCAN, and a calculation can end in one that is up to 0.1 eV per atom above the lowest, with another gap and another ranking of the magnetic orders.", "r²SCAN puts the filled 5f levels of protactinium too high and the empty ones too low, so the real gap may be much wider than r²SCAN's.", "With spin–orbit coupling a gap in r²SCAN+rVV10 is usually too narrow, so it needn't be nearer the real one than the gap without.", "r²SCAN+rVV10 can choose the wrong magnetic order, or give one to a crystal that really has none."], "caution": "Some of these results are doubtful; see the notes after them.", "structure": {"cell": {"a": 7.206, "b": 12.463, "c": 7.128, "beta": 109.56}, "sites": [["Na", "4g", 0, 0.165, 0], ["Sr", "2c", 0, 0, 0.5], ["Sr", "4h", 0, 0.3282, 0.5], ["Pa", "2b", 0, 0.5, 0], ["S", "4i", 0.266, 0, 0.2377], ["S", "8j", 0.2371, 0.342, 0.2374]], "relaxed_in": "r²SCAN+rVV10", "starting_structure": "a calculated one from the Alexandria database"}, "values": {"electron_mass_mₑ": 0.99, "electron_masses_by_direction_mₑ": {"along b": 0.64, "at 3° from the normal to the bc plane": 1.2, "at 3° from c": 1.6}, "electron_density_of_states_mass_mₑ": 0.68, "effective_density_of_conduction_states_at_300_K_per_cm3": 1.4e+19, "conduction_bottom_at": "zone-boundary point k = (0, 1, 0)", "distance_to_the_next_conduction_band_of_its_spin_eV": 0.2, "distance_to_the_conduction_bottom_of_the_other_spin_eV": 0.14, "hole_mass_mₑ": "over 50", "hole_masses_by_direction_mₑ": {"at 15° from a": "over 50", "along b": "over 50", "at 15° from the normal to the ab plane": "over 50"}, "hole_density_of_states_mass_mₑ": 15, "effective_density_of_valence_states_at_300_K_per_cm3": 1.4e+21, "valence_top_at": "Γ", "distance_to_the_next_valence_band_of_its_spin_eV": 2.24, "distance_to_the_valence_top_of_the_other_spin_eV": 2.2}, "ground_state": {"method": "r²SCAN+rVV10", "program": "our DFT code", "energy_above_hull_meV_per_atom": 20, "magnetic_order": "ferromagnetic", "kind_of_order_is_decided_in_this_method": false}, "repeats": [{"of": "a calculation of effective masses", "report": ["Carrier masses, on the structure that our DFT code relaxed, by BoltzTraP2 on VASP's bands in r²SCAN+rVV10 without spin–orbit coupling, whose gap is 0.83 eV. They are averaged over the carriers in all of a band edge's valleys at 300 K, with one relaxation time. Below, k is in the reciprocal axes of the conventional cell.", "Electrons, whose edge lies at the zone-boundary point k = (0, 1, 0): 0.62 mₑ along b, 1.08 at 10° from the normal to the bc plane and 1.52 at 10° from c, with a harmonic mean of 0.94. Their density-of-states mass, that of one band with both spins which would hold as many carriers as all their valleys do, is 0.65 mₑ. At the edge's own wavevector, the next band of its spin lies 0.36 eV higher. Among the states within 0.1 eV of the edge, that vertical distance falls to about 0.22 eV. The other spin's edge lies about 0.13 eV higher.", "Holes, whose edge lies at Γ: 110 mₑ at 20° from a, 140 along b and 170 at 20° from the normal to the ab plane, with a harmonic mean of 140. Their density-of-states mass, that of one band with both spins which would hold as many carriers as all their valleys do, is 15.0 mₑ. At the edge's own wavevector, the next band of its spin lies 2.21 eV lower. Among the states within 0.1 eV of the edge, that vertical distance falls to about 2.19 eV. The other spin's edge lies about 2.15 eV lower.", "A mass over 50 mₑ is only rough, and the interpolation's noise can make it far too light.", "The interpolation failed this tool's checks on a uniform k-mesh of 192 points, so these masses are from one of 512, with any finer points near the band edges.", "Each run chooses its own uniform k-mesh, which here has 512 points, so part of any difference from another run may be the mesh's.", "In reality an actinide's 5f bands are much changed by spin–orbit coupling and by correlation, which are left out, so the figures for any edge that is made of them are only a rough guide."], "run_times": {"this_calculation": ["BoltzTraP2, band interpolation and Boltzmann transport, 2 runs (12 atoms, 6 bands): 6 s (579 irreducible k-points) and 27 s (1,510 irreducible k-points) on 4 vCPUs."]}}], "notes_on_the_results": {"notes": ["Holes, whose edge lies at Γ: 110 mₑ at 15° from a, 130 along b and 160 at 15° from the normal to the ab plane, with a harmonic mean of 130. Their density-of-states mass, that of one band with both spins which would hold as many carriers as all their valleys do, is 14.8 mₑ. At the edge's own wavevector, the next band of its spin lies 2.26 eV lower. Among the states within 0.1 eV of the edge, that vertical distance falls to about 2.24 eV. The other spin's edge lies about 2.20 eV lower.", "The gap of these bands, 0.77 eV, is well under HSE06's, 2.13, so their edges may be other states than the real ones, or have other shapes.", "The remaining notes are on the crystal's structure and ground state.", "The ground state's moments on protactinium are the spins alone, without the orbital moments that spin–orbit coupling brings. The real moments on protactinium, and their order, may be quite different, or they may vanish.", "The magnetic order is undecided, since the lowest states are too close to rank with confidence. The spins lie 7.1 Å or more apart and hardly couple, so they would be paramagnetic at all but the lowest temperatures.", "The gap depends on the order: in r²SCAN+rVV10 and on the same k-points, another state, with opposed spins and no net moment, has a gap that is 0.08 eV wider."]}, "run_times": {"this_property": ["Our DFT code, r²SCAN+rVV10 single point with band energies, 5 runs (12 atoms, 160 k-points, spin-polarised): from 19 s (bands at 262 k-points) to 46 s (bands at 290 k-points) on 16 vCPUs, summing to 2.5 min.", "BoltzTraP2, band interpolation and Boltzmann transport (12 atoms, 6 bands, 575 irreducible k-points): 6 s on 4 vCPUs (Intel Xeon).", "Together these used 40 vCPU-minutes."]}}